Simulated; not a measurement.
{"formula": "NpO2(SeO3)", "space_group": "P2_1/m", "property": "altermagnetism and spin splitting", "method": {"name": "r²SCAN+rVV10", "program": "dft", "known_error": "Its classing of a given order agreed with a second analysis for all 137 antiferromagnets in our tests, so it is as sure as the calculated order and structure."}, "notes": ["These values belong to the calculated collinear order, which may well not be the real one, and another order would have others.", "In the calculated order, spins are opposed in all of the Np–Np pairs at 4.20 Å and in none at 4.63 Å. The real crystal's pattern can be another.", "The values leave out spin–orbit coupling.", "The remaining notes are on the crystal's structure and ground state.", "A partly filled 5f shell has several states in r²SCAN, and a calculation can end in one that is up to 0.1 eV per atom above the lowest, with another gap and another ranking of the magnetic orders.", "The moments on neptunium are the spins alone, without the orbital moment, which opposes the spin and is usually as large or larger. The real moments on neptunium, and their order, may be quite different, or they may vanish.", "r²SCAN puts the filled 5f levels of neptunium too high and the empty ones too low, so the real gap may be much wider than r²SCAN's, as it was by 1.5 to 2 eV in our tests of three dioxides.", "With spin–orbit coupling a gap in r²SCAN+rVV10 is usually too narrow, so it needn't be nearer the real one than the gap without.", "r²SCAN+rVV10 can choose the wrong magnetic order, or give one to a crystal that really has none."], "caution": "Some of these results are doubtful; see the notes after them.", "values": {"is_altermagnet": false, "largest_spin_moment_within_a_sphere_μB": 0.78, "best_other_order_less_best_altermagnet_meV_per_magnetic_atom": -0.7}, "structure": {"cell": {"a": 4.201, "b": 9.259, "c": 5.26, "beta": 91.66}, "sites": [["Np", "2a", 0, 0, 0], ["Se", "2e", 0.4097, 0.25, 0.6718], ["O", "2e", 0.029, 0.25, 0.7792], ["O", "4f", -0.005, 0.596, 0.7136], ["O", "4f", 0.4902, 0.6036, 0.1428]], "relaxed_in": "r²SCAN+rVV10", "starting_structure": "a measured one from the Crystallography Open Database"}, "ground_state": {"method": "r²SCAN+rVV10", "program": "dft", "energy_above_hull_meV_per_atom": 0, "magnetic_order": "antiferromagnetic", "kind_of_order_is_decided_in_this_method": false}, "notes_on_the_results": {"notes": ["It isn't an altermagnet, since a translation takes one spin's atoms to the other's, which makes the two spins' bands the same at every k-point. Of the orders that were searched, the best altermagnet lies within 1 meV per Np of it, which is too close to rank. That compares the best order of each sort on the structure and k-points of the search's rougher runs, and so leaves out what each gains by relaxing.", "The remaining notes are on the crystal's structure and ground state.", "One compound that might be among its lowest competing phases, Np₃O₄(SeO₃)₃ (from the Materials Project, space group Pbca, with 152 atoms in its primitive cell), went uncalculated, so the energy above the hull may be too low.", "The magnetic order is undecided, since the lowest states are too close to rank with confidence.", "The gap depends on the order: in r²SCAN+rVV10 and on the same k-points, another state, with a net moment of 1.0 μB per formula unit, has a gap that is 0.10 eV narrower."]}}